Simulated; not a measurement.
{"formula": "CsPuO4", "space_group": "P2_1/c", "property": "refractive index and optical absorption", "method": {"name": "r²SCAN by independent particles, moved to HSE06's gap, without excitons, local fields, phonons or spin–orbit coupling", "program": "dft", "known_error": "In our test on PbTe, whose gap spin–orbit coupling nearly closes, this method falsely made it a solar cell of 28% efficiency."}, "notes": ["In a magnet one shift for all transitions is crude, and those within an ion's own shell, which colour many such crystals, are missing. With Pu, spin–orbit coupling could lower the edge by anything from almost nothing to about 1.2 eV, and no value from this spectrum is corrected for that. If p, d or f levels of Pu form a band edge, spin–orbit coupling mixes them, which can brighten a weak or forbidden transition, though not one that parity forbids, and can shrink the spread between polarisations. r²SCAN misplaces the f levels of Pu, so the transitions from or to them are unreliable.", "Spin–orbit coupling, which is left out, splits a partly filled f shell, and may change the gap and this spectrum markedly.", "The onsets share the error of HSE06's gap. We have no test on such magnets, and in our tests on four magnetic dioxides of actinides HSE06 missed the measured gap by 0.3 eV on average.", "The remaining notes are on the crystal's structure and ground state.", "A partly filled 5f shell has several states in r²SCAN, and a calculation can end in one that is up to 0.1 eV per atom above the lowest, with another gap and another ranking of the magnetic orders.", "r²SCAN puts the filled 5f levels of plutonium too high and the empty ones too low, so the real gap may be much wider than r²SCAN's, as it was by 1.5 to 2 eV in our tests of three dioxides.", "With spin–orbit coupling a gap in r²SCAN is usually too narrow, so it needn't be nearer the real one than the gap without.", "r²SCAN can choose the wrong magnetic order, or give one to a crystal that really has none."], "caution": "Some of these results are doubtful; see the notes after them.", "values": {"refractive_index_at_long_wavelengths": 2.04, "electronic_permittivity": 4.17, "refractive_index_at_589_nm": 2.13, "refractive_index_at_589_nm_by_polarisation": {"at 28° from a": 2.08, "along b": 2.14, "at 29° from c": 2.18}, "birefringence_at_long_wavelengths": 0.065, "birefringence_at_589_nm": 0.092, "abbe_number": 14, "onset_of_direct_absorption_at_1_per_μm_eV": 3.37, "onset_above_band_gap_eV": 0.15, "onset_of_direct_absorption_at_10_per_μm_eV": 3.62, "direct_absorption_at_589_nm_per_μm": 0, "efficiency_of_an_ideal_solar_cell_0.5_μm_thick_by_direct_absorption_percent": 1.9}, "structure": {"cell": {"a": 6.438, "b": 8.266, "c": 8.336, "beta": 91.25}, "sites": [["Cs", "4e", 0.4791, 0.2173, 0.2459], ["Pu", "2a", 0, 0, 0], ["Pu", "2c", 0, 0, 0.5], ["O", "4e", 0.0694, 0.5131, 0.2263], ["O", "4e", 0.0865, 0.2242, 0.0032], ["O", "4e", 0.2671, 0.5587, 0.5401], ["O", "4e", 0.2684, 0.5434, 0.9559]], "relaxed_in": "r²SCAN", "starting_structure": "a guess, made by putting other elements into another crystal's structure, and relaxing or resizing it with learned potentials"}, "ground_state": {"method": "r²SCAN", "program": "dft", "energy_above_hull_meV_per_atom": 0, "magnetic_order": "ferrimagnetic"}, "notes_on_the_results": {"notes": ["Spin–orbit coupling takes much of r²SCAN's gap, so this spectrum, which lacks it, may be far from the real one.", "Every transition is moved up by 1.47 eV, which makes the least direct gap 3.24 eV, as in HSE06. The band gap in HSE06 is 3.21 eV, and without a phonon or the flip of a spin nothing is absorbed between the two.", "The transition across r²SCAN's least direct gap, at Γ, is forbidden or nearly so: its Kane energy 2|p|²/m is under 0.01 eV. The first transition at that point whose mean Kane energy is 1 eV or more lies 2.68 eV higher.", "Some polarisation reaches 1 per μm at 3.32 eV, and at 3.64 eV all of them do, a spread of 0.32 eV. The first polarisation lies at 14° from c and the last at 4° from a, 81° apart.", "Up to 10 eV, the mean ε₂, smoothed by 0.1 eV, has 5 peaks, of which the lowest in energy and the most prominent are 4.5 at 3.9 eV, 3.3 at 4.4 eV, 4.1 at 7.4 eV and 3.8 at 9.8 eV.", "The remaining notes are on the crystal's structure and ground state.", "The ground state's moments on plutonium are the spins alone, without the orbital moments that spin–orbit coupling brings. The real moments on plutonium, and their order, may be quite different, or they may vanish.", "Its opposed Pu moments are equal, as in an antiferromagnet, and it counts as ferrimagnetic only because no symmetry relates their sites."]}, "run_times": {"this_property": ["HSE06 single point, 2 runs (24 atoms, 16 k-points, spin-polarised): 7.2 to 9.7 min each on 16 vCPUs (Intel Xeon).", "PBEsol+U single point, 2 runs (24 atoms, 8 k-points, spin-polarised): 39 to 60 s each on 4 vCPUs (Intel Xeon).", "PBEsol+U search for the lowest filling of the orbitals (24 atoms, 8 k-points, spin-polarised, light settings): 31 s on 4 vCPUs (Intel Xeon).", "r²SCAN single point with independent-particle optics, 2 runs (24 atoms, 96 k-points, spin-polarised): 1.8 min (1 k-point for the optics, 86 empty bands) and 27 min (135 empty bands, k·p interpolation between the k-points) on 16 vCPUs (Intel Xeon).", "Together these used 12 vCPU-hours."]}}